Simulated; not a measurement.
{"formula": "Rb3Cd2SbO6", "space_group": "C2/m", "property": "refractive index and optical absorption", "method": {"name": "r²SCAN by independent particles, moved to HSE06's gap, without excitons, local fields, phonons or spin–orbit coupling", "program": "dft", "known_error": "In our tests on 54 crystals with direct gaps over 1.2 eV, it missed the refractive index measured below the gap by 3% on average, while Abbe numbers were about a quarter too high, and absorption near the edge was often only half the measured."}, "notes": ["If p, d or f levels of Sb form a band edge, spin–orbit coupling mixes them, which can brighten a weak or forbidden transition, though not one that parity forbids, and can shrink the spread between polarisations.", "The onsets share the error of HSE06's gap. In our tests on 31 oxides and halides of Zn, Cd, Ga, In, Ge, Sn or Sb, HSE06's gap was nearly always narrower than the measured one, by 0.55 eV on average.", "The remaining notes are on the crystal's structure and ground state.", "The gap of an oxide of Zn, Cd, In or tetravalent Sn in r²SCAN is often half the real one."], "values": {"refractive_index_at_long_wavelengths": 1.88, "electronic_permittivity": 3.55, "refractive_index_at_589_nm": 1.92, "refractive_index_at_589_nm_by_polarisation": {"perpendicular to the ab plane": 1.88, "along b": 1.95, "along a": 1.95}, "birefringence_at_long_wavelengths": 0.062, "birefringence_at_589_nm": 0.069, "abbe_number": 30, "onset_of_direct_absorption_at_1_per_μm_eV": 3.97, "onset_above_band_gap_eV": 0.74, "onset_of_direct_absorption_at_10_per_μm_eV": 4.66, "direct_absorption_at_589_nm_per_μm": 0, "efficiency_of_an_ideal_solar_cell_0.5_μm_thick_by_direct_absorption_percent": 0.4}, "structure": {"cell": {"a": 5.852, "b": 10.155, "c": 6.639, "beta": 106.82}, "sites": [["Rb", "2a", 0, 0, 0], ["Rb", "4g", 0, 0.3251, 0], ["Cd", "4h", 0, 0.166, 0.5], ["Sb", "2d", 0, 0.5, 0.5], ["O", "4i", 0.2711, 0, 0.6804], ["O", "8j", 0.2047, 0.355, 0.6744]], "relaxed_in": "r²SCAN", "starting_structure": "a calculated one from the Alexandria database"}, "ground_state": {"method": "r²SCAN", "program": "dft", "energy_above_hull_meV_per_atom": 6, "magnetic_order": "none"}, "notes_on_the_results": {"notes": ["Every transition is moved up by 0.94 eV, which makes the least direct gap 3.42 eV, as in HSE06. The band gap in HSE06 is 3.24 eV, and without phonons nothing is absorbed between the two.", "The transition across r²SCAN's least direct gap, at Γ, is forbidden or nearly so: its Kane energy 2|p|²/m is under 0.01 eV. The first transition at that point whose mean Kane energy is 1 eV or more lies 0.56 eV higher.", "Direct absorption that is under 1 per μm, but can still matter in a thick piece, begins at the least direct gap of 3.42 eV.", "Some polarisation reaches 1 per μm at 3.83 eV, and at 3.98 eV all of them do, a spread of 0.15 eV. The first polarisation lies along b and the last at 13° from a, 90° apart.", "Up to 10 eV, the mean ε₂, smoothed by 0.1 eV, has peaks of 2.1 at 6.0 eV and 3.3 at 8.3 eV."]}, "run_times": {"this_property": ["HSE06 single point with band energies (12 atoms, 48 k-points, bands at 5 k-points): 40 s on 16 vCPUs (Intel Xeon).", "r²SCAN single point with independent-particle optics (12 atoms, 100 k-points, 99 bands, k·p interpolation between the k-points): 80 s on 4 vCPUs (Intel Xeon).", "r²SCAN single point with independent-particle optics (12 atoms, 100 k-points, 1 k-point for the optics, 19 empty bands): 22 s on 4 vCPUs (Intel Xeon).", "Together these used 17 vCPU-minutes."]}}